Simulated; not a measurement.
{"formula": "La3BeAlS7", "space_group": "P6_3", "property": "point defect", "of": {"defect": "interstitial H"}, "method": {"name": "HSE06 supercell at one k-point, with the atoms held where r²SCAN left them after a search in PBEsol, and corrected for its size", "program": "VASP 6.6.1, with our DFT code for the band gap and the permittivities, and pydefect 0.10.1 for the correction", "known_error": "Hydrogen's levels were 0.09 eV from measured ones on average in eight semiconductors, though in wide gaps it came out deep where a shallow state is also seen."}, "notes": ["Charges from +1 to −1 were calculated, in a supercell of 48 atoms whose images lie 10.2 Å apart. There, at one mean-value k-point, away from Γ, VASP relaxed eleven defect structures with PBEsol, and then, with r²SCAN, the best at each charge that the defect held. A relaxation stops, often at its first step in the second functional, once it is predicted to gain under 4 meV more in the first or 8 meV in the second, and that gain is counted. One that runs out of steps may have up to 50 meV left. The size correction (after Kumagai and Oba) uses a static permittivity of 16.6 to 19.7 by axis.", "Only its likeliest places were calculated, so a lower one may have been missed. Only the nearest neighbours are listed, so longer bonds may be left out.", "The remaining notes are on the crystal's structure and ground state.", "The gap in r²SCAN is typically 20 to 30% too narrow, by our tests."], "caution": "Some of these results are doubtful; see the notes after them.", "structure": {"cell": {"a": 10.198, "c": 5.989}, "sites": [["La", "6c", 0.1411, 0.3916, 0], ["Be", "2b", "1/3", "2/3", 0.4126], ["Al", "2a", 0, 0, 0.2956], ["S", "2b", "1/3", "2/3", 0.7633], ["S", "6c", 0.0785, 0.2153, 0.5527], ["S", "6c", 0.1125, 0.5925, 0.2845]], "relaxed_in": "r²SCAN", "starting_structure": "a calculated one from the Materials Project"}, "values": {"host_band_gap_eV": 3.01, "stable_charges": [1, -1], "transition_levels": [{"charges": "+1/-1", "above_valence_band_eV": 1.81, "below_conduction_band_eV": 1.2}]}, "ground_state": {"method": "r²SCAN", "program": "our DFT code", "energy_above_hull_meV_per_atom": 66, "magnetic_order": "none"}, "notes_on_the_results": {"notes": ["VASP then ran HSE06 on three of the defect's structures and on the perfect cell, with the atoms held. Those are the states that were stable in r²SCAN or might become so, and the hybrid hasn't tested any other charge. The valence-band top is the perfect cell's highest level, moved by r²SCAN's step from its k-point to the true top, and the gap of 3.0 eV is HSE06's by our DFT code.", "As the Fermi level rises through the gap, the defect's charge goes from +1 to −1. (+1/−1) lies 1.81 eV above the valence-band top and 1.20 eV below the conduction-band bottom. It takes more than one electron at once (negative U), and there the charge 0 lies 0.75 eV higher.", "Counting from the valence-band top, the study from r²SCAN's energies, in the same gap, has (+1/−1) at 1.78 eV.", "At a charge of +1, it has 1 S at 1.40 Å. At a charge of −1, it has 2 La at 2.15 to 2.19 Å.", "Much of the conduction-band bottom lies on La, whose 4f levels r²SCAN misplaces, so the defect's levels are less sure than usual.", "HSE06 often makes so wide a gap too narrow, by a few tenths of an eV or, in the widest, by over 2 eV, so levels may lie further from one edge or both than is given, and one just inside the true gap may be missed.", "The remaining notes are on the crystal's structure and ground state.", "The crystal lies 66 meV per atom above another structure of this formula, one from the Materials Project in space group P6_3 too but with its atoms arranged differently."]}, "run_times": {"this_property": ["Our DFT code, r²SCAN single point (24 atoms, 36 k-points): 31 s on 4 vCPUs (Intel Xeon).", "Our DFT code, HSE06 single point with band energies (24 atoms, 36 k-points, bands at 2 k-points): 1.7 min on 32 vCPUs (AMD EPYC).", "Our DFT code, r²SCAN single point with band energies (24 atoms, 45 k-points, bands at 4 k-points): 39 s on 4 vCPUs (Intel Xeon).", "Our DFT code, r²SCAN DFPT Γ-point phonons, permittivity and Born charges with their ground state (24 atoms, 45 k-points, further k-points of its own for the field's response): 2.8 min on 16 vCPUs (Intel Xeon).", "pydefect, finite-size charge corrections, 14 runs: 1 to 2 s each on 4 vCPUs (AMD EPYC), summing to 27 s.", "Its runs, timed or not, include those on the perfect crystal, and the semilocal search for the defect's structures."]}}